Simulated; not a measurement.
{"formula": "MnIrAl2", "space_group": "I4/mmm", "property": "Bader charges", "method": {"name": "r²SCAN, with Bader's analysis of the density", "program": "our DFT code", "known_error": "In our tests on over 100 crystals, our DFT code's and VASP's mean charges of an element differed by 0.01 e in the median, and by about 0.3 e at most, in perchlorates, where our DFT code's match a calculation with all the electrons."}, "notes": ["A Bader charge is not an oxidation state: in a salt it's usually smaller, and in an alloy it also counts how the atoms share the space.", "Our own script averages the atoms' charges, and gives any maximum of the density on a bond between two like atoms of a non-metal or metalloid to those atoms.", "Electrons between the atoms, as in an electride, count as an atom's unless the density has a maximum there.", "The values leave out spin–orbit coupling.", "The remaining notes are on the crystal's structure and ground state.", "r²SCAN can give a metal moments that are too large, or that the real one lacks, and can choose the wrong order."], "values": {"mean_charges_e": {"Mn": 0.11, "Ir": -3.98, "Al": 1.93}, "mean_basin_volumes_Å3": {"Mn": 12.9, "Ir": 30.4, "Al": 5.7}}, "structure": {"cell": {"a": 4.049, "c": 6.674}, "sites": [["Mn", "2a", 0, 0, 0], ["Ir", "2b", 0, 0, 0.5], ["Al", "4d", 0, 0.5, 0.25]], "relaxed_in": "r²SCAN", "starting_structure": "a calculated one from the Alexandria database"}, "ground_state": {"method": "r²SCAN", "program": "our DFT code", "energy_above_hull_meV_per_atom": 29, "magnetic_order": "antiferromagnetic"}, "notes_on_the_results": {"notes": ["The remaining notes are on the crystal's structure and ground state.", "The crystal's relaxation began in space group Fm-3m with 4 atoms in the primitive cell, and didn't keep that symmetry."]}, "run_times": {"this_property": ["Our DFT code, r²SCAN single point with Bader charges (8 atoms, 810 k-points, spin-polarised): 35 s on 4 vCPUs (AMD EPYC)."]}}